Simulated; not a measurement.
{"formula": "GaAs", "space_group": "F-43m", "property": "point defect", "of": {"defect": "Br on As's site"}, "method": {"name": "DD-RSH-CAM supercell at one k-point, with the atoms relaxed from where r²SCAN left them after a search in PBEsol, and corrected for its size", "program": "VASP 6.6.1, with our DFT code for the band gap and the permittivities, and pydefect 0.10.1 for the correction", "known_error": "This sort of defect wasn't checked systematically, but donors' levels deeper than 0.1 eV were 0.4 eV from measured ones on average, and anion vacancies' 0.2 eV; those tests had no relaxation in the hybrid. This method failed a later check on impurities of many sorts, though it would have passed without the cases in Ge. It missed 6 of 24 measured levels, and we allowed at most a fifth. With each missed one put at a band edge, it was off by 19% of the gap on average, and a guess of mid-gap by 28%. That leaves out 82 more, which it hadn't settled or hadn't been run for. Of the 17 in hosts other than Ge it missed 3, and was off by 14%, against that guess's 25%."}, "notes": ["VASP then relaxed the perfect cell and five of the defect's structures in DD-RSH-CAM, on the same lattice. The perfect cell's atoms hardly moved. The valence-band top is the perfect cell's highest level, moved by r²SCAN's step from its k-point to the true top, and the gap of 1.5 eV is DD-RSH-CAM's by our DFT code. DD-RSH-CAM's share of exact exchange falls from 100% at short range to 9% at long range, which is the inverse of the crystal's electronic permittivity, and is half way between at 0.4 Å.", "Only the nearest neighbours are listed, so longer bonds may be left out."], "caution": "Some of these results are doubtful; see the notes after them.", "values": {"host_band_gap_eV": 1.53, "stable_charges": [2, 1, 0], "further_charges_may_be_stable": true, "transition_levels": [{"charges": "+2/+1", "above_valence_band_eV": 1.42, "below_conduction_band_eV": 0.11}, {"charges": "+1/0", "above_valence_band_eV": null, "below_conduction_band_eV": null}]}, "structure": {"cell": {"a": 5.666}, "sites": [["Ga", "4a", 0, 0, 0], ["As", "4c", 0.25, 0.25, 0.25]], "relaxed_in": "r²SCAN", "starting_structure": "a measured one from the Crystallography Open Database"}, "ground_state": {"method": "r²SCAN", "program": "our DFT code", "energy_above_hull_meV_per_atom": 0, "magnetic_order": "none"}, "notes_on_the_results": {"notes": ["Charges from +2 to −2 were calculated, in a supercell of 54 atoms whose images lie 12.0 Å apart. There, at one mean-value k-point, away from Γ, VASP relaxed 18 defect structures with PBEsol, and then, with r²SCAN, the best at each charge that the defect held. A relaxation stops, often at its first step in the second functional, once it is predicted to gain under 4 meV more in the first or 8 meV in the second, and that gain is counted. One that runs out of steps may have up to 50 meV left. The size correction (after Kumagai and Oba) uses a static permittivity of 13.6.", "With r²SCAN, VASP also ran the states that are stable or nearly so in a larger supercell, of 128 atoms whose images lie 16.0 Å apart, but at a charge of +1, a carrier that was held in the first cell didn't stay localised there. So they all keep the first cell's energies, of which that state's is less sure than usual.", "As the Fermi level rises through the gap, the defect's charge goes from +2 to +1, then 0. (+2/+1) lies 1.42 eV above the valence-band top and 0.11 eV below the conduction-band bottom. (+1/0) isn't settled: at a charge of 0, a further electron may well be held like the one before it, but this method can't show by how much. It isn't known whether the defect can turn negative.", "Counting from the valence-band top, the study from r²SCAN's energies, in HSE06's gap of 1.4 eV, has (+2/+1) at 1.23 eV; (+1/0) not settled. That puts (+2/+1) 0.12 eV below HSE06's conduction-band bottom.", "At a charge of +2, it has 4 Ga at 2.71 to 2.82 Å, where As had 4 Ga at 2.45 Å. At a charge of +1, with one unpaired electron and 50% of the atoms' spin on two Ga and one Br, it has 4 Ga at 2.67 to 2.75 Å, where As had 4 Ga at 2.45 Å.", "At a charge of −2 it can rearrange, but the best such structure that was found misses being stable by 0.21 eV where it comes nearest: it has 3 Ga at 2.48 to 2.64 Å, where As had 4 Ga at 2.45 Å (of which 1 Ga is now 3.38 Å away), and lies 1.3 Å off the site, and 2 Ga atoms have moved 1.1 Å off their sites.", "The defect's own relaxation in DD-RSH-CAM gained 0.00 eV at +2, 0.01 eV at +1, 0.01 eV at 0, 0.02 eV at −1 and 0.01 eV at −2.", "These further numbers aren't settled. By DD-RSH-CAM's own states, at +2, +1, 0, −1 and −2, (+1/0) lies 0.21 eV inside the conduction band.", "The functionals r²SCAN and DD-RSH-CAM agree that this defect can turn positive (a donor level), and that it is stable at a charge of +2, +1 and 0. A level counts here however deep it is, and needn't dope the crystal. Further charges may be stable in each. The defect has no settled list of charges in HSE06. The one level that can be compared is (+2/+1): r²SCAN and DD-RSH-CAM put it 91% and 93% of the way up their gaps, and differ by 2% of the gap. Levels that aren't settled in r²SCAN, HSE06 or DD-RSH-CAM are left out of this comparison, and the functionals may differ more on those. These results aren't independent: each hybrid starts from r²SCAN's structures and spins and tries no other charge, and r²SCAN takes HSE06's band edges.", "The remaining notes are on the crystal's structure and ground state.", "At its size, the gap in r²SCAN is typically 20 to 40% too narrow, by our tests, and can be under half the real one."]}, "run_times": {"this_property": ["Our DFT code, r²SCAN DFPT permittivity and Born charges with their ground state (2 atoms, 8×8×8 k-mesh, further k-points of its own for the field's response): 8 s on 4 vCPUs (Intel Xeon).", "Our DFT code, RPA@r²SCAN dielectric matrix at one q-point with its ground state (2 atoms, 2×2×2 k-mesh, 408 empty bands, 150 eV screening cutoff): 3 s on 4 vCPUs (Intel Xeon).", "Our DFT code, DD-RSH-CAM single point (2 atoms, 7×7×7 k-mesh): 7 s on 16 vCPUs (Intel Xeon).", "Our DFT code, DD-RSH-CAM's screened stand-in single point with band energies (2 atoms, 7×7×7 k-mesh, bands at 1 k-point): 9 s on 16 vCPUs (Intel Xeon).", "Our DFT code, r²SCAN single point (2 atoms, 6×6×6 k-mesh): 3 s on 4 vCPUs (AMD EPYC).", "Our DFT code, HSE06 single point with band energies (2 atoms, 7×7×7 k-mesh, bands at 1 k-point): 8 s on 16 vCPUs (AMD EPYC).", "Our DFT code, r²SCAN single point with band energies (2 atoms, 7×7×7 k-mesh, bands at 4 k-points): 4 s on 4 vCPUs (AMD EPYC).", "Our DFT code, r²SCAN DFPT Γ-point phonons, permittivity and Born charges with their ground state (2 atoms, 8×8×8 k-mesh, further k-points of its own for the field's response): 16 s on 4 vCPUs (Intel Xeon).", "pydefect, finite-size charge corrections, 29 runs: 2 to 3 s each on 4 vCPUs, summing to 68 s.", "Its runs, timed or not, include those on the perfect crystal, and the semilocal search for the defect's structures."]}}